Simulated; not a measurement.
{"material": "amorphous SiO₂/largely crystalline HfO₂ with an oxide layer of 50% Al and 50% Tc", "family": "dipole layers between amorphous silica and largely crystalline hafnia", "design": {"dopant": "Tc", "codopant": "Al", "share": 50}, "added_cations_1e14_per_cm2": {"Al": 3.63, "Tc": 3.63}, "method": "Learned potentials made this structure. NEP89 quenched the two films, and PET-MAD relaxed them, and then, with every mass set to 25 u, melted the middle of the stack at 5000 K, held it at 3200 K for 4.5 ps, cooled it to 1400 K in 9 ps and then to 100 K, and relaxed it. r²SCAN at 500 eV (PAW, Γ point, dipole correction) then relaxed it for up to 12 steps, towards 0.12 eV/Å. Atoms tagged 0 stayed where the potentials put them, and those tagged 2 moved as one body. The undoped stacks' and crystalline oxides' values were calculated beforehand in the DFT code, with the same PAW files. A threshold shift is the vacuum step of a blank, which is the same stack with a layer of HfO₂, less this stack's. In trials with Tc alone, no chain of bonds joined the silica to the hafnia in 8 of 11 cells. The shift of such a cell is that of two separate faces with the oxide between them, and not of a bonded gate stack.", "check_against_measurements": "This method missed its check: for six elements, differences between mean shifts were 0.32 V off, where 0.25 was allowed and predicting no change gives 0.44. That supports a large change's direction, and not its size. The other quantities are unchecked. Measured with Al alone, in other stacks: +40 mV for each 10¹⁴/cm² (Suarez-Segovia et al., IEEE Electron Device Letters), and +0.12 V for 0.56 nm of its oxide (Zheng et al., IEEE Transactions on Electron Devices, 2022). No measured shift was compared for Tc.", "limits": "There is no silicon channel, gate metal or fixed charge, and the layer was put at the interface by hand. The potentials have no explicit long-range electrostatics. PET-MAD's energies favour large dipoles more than r²SCAN's do, so it probably exaggerates differences between layers. The slab's free faces can set its gap. The melt's height is fixed by an assumed volume for each oxide, which the added thickness mostly repeats.", "note": "This is one small glass. Its step scatters from glass to glass by 0.6 to 1.2 V, depending on the layer, so only the mean of many is a prediction. A state's shares are as the DFT code divides it among the atoms, and another division would give other shares.", "zero_of_the_shifts": "The blank only adds HfO₂ to HfO₂, which should shift nothing, yet its vacuum step lies 0.26 ± 0.05 V from that of the stack with no layer, for an unknown cause. So the zero of these shifts is unsure by about that much, and those from the blank were mostly more negative than the measured ones.", "r2SCAN": {"vacuum_step_hafnia_less_silica_eV": -1.444, "slab_gap_eV": 0.95, "highest_filled_state_shares": {"O": 0.94, "Si": 0.0, "Hf": 0.01, "Tc": 0.0, "Al": 0.05}, "lowest_empty_state_shares": {"O": 0.49, "Si": 0.0, "Hf": 0.02, "Tc": 0.48, "Al": 0.01}, "threshold_shift_V": 0.39, "largest_force_left_eV_per_angstrom": 0.091, "dopants": {"Al": {"effective_coordination_number": 3.91, "oxygen_bond_angstrom": 1.764, "share_of_its_oxygens_on_Si": 0.0, "share_of_its_oxygens_on_Hf": 0.86}, "Tc": {"effective_coordination_number": 4.03, "oxygen_bond_angstrom": 1.734, "share_of_its_oxygens_on_Si": 0.0, "share_of_its_oxygens_on_Hf": 0.59}}, "Si_O_Si_bridges": 48, "oxygens_on_one_Si": 0, "O_O_bonds": 0}, "structure_from_the_learned_potentials": {"cell_angstrom": [10.5, 10.5, 31.0], "elements": "O Si O O O Si Si Si Si O O Si O O Si O O Si O O O Si O O O O O Si Si Si O O O O O Si O Si O Si O O O Si Si O O O Si Si O O Si O Si O O O O O O Si O O Si O O O O O O Si Hf O O Hf O Hf O Hf O O Hf O Hf O O O O O Hf Hf Hf O O Hf O O O Hf O Hf O Hf O O O O Hf Hf Hf Hf O Hf O O O Hf O O O O O Hf O Hf O O O O Hf O O O O Hf O O O O O Hf O O Tc O O O O O O O O O O O O Al O Tc O O O O Tc Al O Al O O Al Tc", "tags": "0001011010000111101011011110001101000101110000011001111010000110010101112222112111222211111122212211222211112211122221122121221111122111212222111111111111111111111111111111", "positions_angstrom": [[9.705, 2.914, 5.509], [5.353, 4.503, 6.92], [2.316, 9.972, 6.034], [6.137, 3.725, 10.825], [0.91, 6.389, 7.849], [9.23, 6.277, 12.037], [5.281, 10.46, 11.917], [0.956, 6.766, 6.25], [1.638, 7.056, 11.867], [6.154, 0.969, 8.115], [7.594, 1.298, 5.947], [10.492, 2.656, 8.659], [0.578, 3.699, 7.564], [7.663, 8.646, 10.506], [4.945, 2.67, 11.114], [1.536, 7.257, 10.254], [2.208, 10.089, 10.386], [9.18, 1.547, 6.285], [5.306, 10.089, 10.324], [6.654, 5.392, 6.54], [1.08, 3.679, 11.893], [2.296, 9.954, 12.003], [1.204, 1.643, 9.037], [1.022, 0.278, 12.6], [8.142, 7.325, 12.714], [5.624, 1.549, 12.08], [9.132, 4.655, 12.251], [7.882, 5.614, 7.546], [3.874, 9.891, 6.57], [2.011, 6.292, 9.035], [0.187, 6.768, 12.513], [6.416, 6.294, 10.179], [5.508, 2.968, 6.403], [2.619, 5.803, 12.142], [10.183, 0.298, 5.936], [0.75, 9.684, 6.499], [4.953, 0.424, 5.867], [7.748, 7.192, 9.811], [9.308, 1.839, 7.884], [2.414, 4.404, 11.341], [10.144, 0.072, 10.382], [3.662, 3.455, 11.685], [0.666, 5.363, 5.427], [6.073, 1.426, 6.549], [3.725, 6.947, 6.732], [9.153, 5.271, 6.701], [5.13, 4.514, 8.541], [2.246, 4.828, 9.754], [10.007, 3.43, 11.591], [10.303, 4.247, 6.242], [4.221, 5.457, 6.275], [9.883, 3.362, 9.974], [0.981, 0.089, 9.45], [8.949, 9.881, 12.559], [6.316, 4.762, 9.627], [3.804, 10.355, 8.134], [9.555, 1.987, 12.192], [2.442, 7.147, 5.796], [4.506, 8.368, 6.495], [0.769, 9.697, 8.132], [0.193, 8.203, 6.033], [7.775, 8.834, 12.136], [6.357, 9.474, 12.637], [7.91, 7.113, 8.196], [4.909, 0.551, 9.084], [2.199, 8.416, 12.497], [7.689, 4.542, 8.767], [4.398, 1.929, 9.772], [3.37, 6.848, 8.329], [3.765, 10.389, 12.489], [9.074, 6.487, 10.436], [10.019, 0.447, 11.964], [0.92, 6.51, 25.134], [0.912, 2.508, 23.566], [0.92, 5.033, 23.75], [4.418, 1.256, 25.147], [10.13, 1.364, 20.6], [4.443, 2.585, 21.465], [2.67, 5.36, 25.567], [7.857, 1.736, 21.454], [0.744, 9.243, 14.908], [9.492, 3.505, 21.929], [6.168, 3.919, 24.04], [6.17, 0.108, 25.573], [0.916, 1.253, 25.146], [7.916, 10.287, 23.752], [10.455, 3.666, 17.128], [8.891, 8.112, 19.208], [2.609, 8.993, 21.9], [5.828, 1.181, 21.227], [6.151, 3.39, 18.491], [0.916, 2.749, 21.444], [7.918, 6.509, 25.137], [4.415, 7.757, 23.559], [0.918, 10.288, 23.745], [7.903, 4.905, 20.941], [2.667, 2.55, 25.521], [7.913, 2.51, 23.561], [2.097, 8.225, 17.163], [7.288, 1.098, 16.72], [6.171, 7.799, 25.514], [7.917, 1.258, 25.145], [4.419, 10.284, 23.758], [2.668, 3.918, 24.045], [2.702, 6.477, 21.598], [4.116, 9.583, 20.009], [2.713, 3.79, 21.928], [5.374, 3.875, 14.256], [6.168, 9.171, 24.042], [9.667, 9.174, 24.031], [6.068, 10.257, 19.652], [2.903, 5.171, 20.078], [1.06, 9.864, 19.618], [4.419, 6.504, 25.142], [2.662, 7.802, 25.512], [9.66, 2.554, 25.523], [7.914, 7.759, 23.552], [0.613, 7.297, 21.56], [1.311, 1.981, 18.472], [9.669, 5.364, 25.564], [4.417, 5.033, 23.751], [5.618, 1.329, 15.481], [9.668, 7.805, 25.502], [4.407, 7.878, 21.297], [4.415, 2.506, 23.562], [2.667, 9.17, 24.037], [6.586, 7.096, 17.323], [2.353, 6.83, 14.818], [6.758, 6.441, 21.463], [6.067, 8.969, 21.996], [7.912, 8.123, 21.255], [9.669, 0.11, 25.562], [6.168, 5.358, 25.565], [7.87, 10.381, 20.635], [9.803, 8.843, 21.92], [0.185, 8.22, 18.284], [2.664, 0.108, 25.566], [4.321, 6.597, 19.609], [7.918, 5.037, 23.749], [0.92, 7.759, 23.548], [6.165, 2.55, 25.516], [9.666, 3.921, 24.046], [2.112, 5.038, 18.165], [6.269, 3.672, 21.955], [2.227, 8.383, 15.44], [2.607, 1.383, 21.081], [4.349, 3.71, 19.817], [5.806, 1.398, 18.476], [8.681, 0.502, 15.491], [3.139, 2.492, 14.87], [4.603, 3.639, 16.954], [7.647, 2.914, 19.937], [0.023, 6.35, 17.31], [9.081, 1.376, 18.169], [9.364, 6.34, 21.461], [0.25, 10.189, 17.377], [9.354, 4.917, 19.232], [9.833, 9.806, 15.853], [6.336, 8.202, 19.717], [0.288, 4.878, 18.216], [9.206, 8.39, 16.64], [3.612, 9.264, 15.105], [1.092, 7.085, 19.649], [7.072, 9.882, 17.796], [4.692, 2.849, 15.387], [2.556, 10.185, 20.605], [7.282, 3.055, 16.948], [5.925, 6.701, 18.843], [1.027, 4.166, 20.073], [6.723, 5.179, 19.24], [7.784, 8.263, 17.692], [0.107, 0.898, 18.831]]}, "structure_after_r2SCAN": {"cell_angstrom": [10.5, 10.5, 31.0], "elements": "O Si O O O Si Si Si Si O O Si O O Si O O Si O O O Si O O O O O Si Si Si O O O O O Si O Si O Si O O O Si Si O O O Si Si O O Si O Si O O O O O O Si O O Si O O O O O O Si Hf O O Hf O Hf O Hf O O Hf O Hf O O O O O Hf Hf Hf O O Hf O O O Hf O Hf O Hf O O O O Hf Hf Hf Hf O Hf O O O Hf O O O O O Hf O Hf O O O O Hf O O O O Hf O O O O O Hf O O Tc O O O O O O O O O O O O Al O Tc O O O O Tc Al O Al O O Al Tc", "tags": "0001011010000111101011011110001101000101110000011001111010000110010101112222112111222211111122212211222211112211122221122121221111122111212222111111111111111111111111111111", "positions_angstrom": [[9.705, 2.914, 5.509], [5.353, 4.503, 6.92], [2.316, 9.972, 6.034], [6.144, 3.698, 10.818], [0.91, 6.389, 7.849], [9.216, 6.253, 12.039], [5.261, 10.435, 11.919], [0.956, 6.766, 6.25], [1.624, 7.034, 11.86], [6.154, 0.969, 8.115], [7.594, 1.298, 5.947], [10.492, 2.656, 8.659], [0.578, 3.699, 7.564], [7.658, 8.633, 10.508], [4.942, 2.655, 11.113], [1.527, 7.252, 10.252], [2.201, 10.082, 10.414], [9.18, 1.547, 6.285], [5.29, 10.081, 10.324], [6.654, 5.392, 6.54], [1.087, 3.662, 11.88], [2.286, 9.91, 12.033], [1.204, 1.643, 9.037], [1.007, 0.212, 12.649], [8.134, 7.31, 12.715], [5.594, 1.526, 12.086], [9.128, 4.631, 12.247], [7.882, 5.614, 7.546], [3.874, 9.891, 6.57], [2.011, 6.292, 9.035], [0.176, 6.739, 12.503], [6.416, 6.279, 10.184], [5.508, 2.968, 6.403], [2.617, 5.793, 12.135], [10.183, 0.298, 5.936], [0.75, 9.684, 6.499], [4.953, 0.424, 5.867], [7.744, 7.181, 9.811], [9.308, 1.839, 7.884], [2.417, 4.396, 11.333], [10.155, 0.064, 10.399], [3.674, 3.46, 11.685], [0.666, 5.363, 5.427], [6.073, 1.426, 6.549], [3.725, 6.947, 6.732], [9.153, 5.271, 6.701], [5.13, 4.514, 8.541], [2.243, 4.825, 9.748], [10.012, 3.41, 11.597], [10.303, 4.247, 6.242], [4.221, 5.457, 6.275], [9.878, 3.348, 9.979], [0.987, 0.086, 9.459], [8.925, 9.874, 12.559], [6.316, 4.748, 9.627], [3.804, 10.355, 8.134], [9.577, 1.967, 12.208], [2.442, 7.147, 5.796], [4.506, 8.368, 6.495], [0.769, 9.697, 8.132], [0.193, 8.203, 6.033], [7.764, 8.818, 12.135], [6.34, 9.449, 12.63], [7.91, 7.113, 8.196], [4.909, 0.551, 9.084], [2.175, 8.376, 12.531], [7.689, 4.542, 8.767], [4.389, 1.923, 9.772], [3.37, 6.848, 8.329], [3.758, 10.337, 12.522], [9.063, 6.47, 10.439], [10.022, 0.42, 11.984], [0.855, 5.967, 25.654], [0.846, 1.965, 24.086], [0.854, 4.49, 24.27], [4.353, 0.713, 25.667], [10.3, 0.771, 20.974], [4.334, 2.073, 21.974], [2.604, 4.817, 26.086], [7.583, 1.263, 22.032], [0.588, 8.862, 15.224], [9.452, 2.956, 22.413], [6.102, 3.377, 24.56], [6.105, -0.435, 26.093], [0.851, 0.71, 25.666], [7.851, 9.744, 24.272], [10.53, 3.108, 17.575], [8.88, 7.568, 19.659], [2.51, 8.476, 22.389], [5.647, 0.619, 21.693], [6.12, 2.86, 19.006], [0.876, 2.226, 21.944], [7.853, 5.966, 25.657], [4.349, 7.214, 24.079], [0.853, 9.745, 24.265], [8.025, 4.375, 21.357], [2.601, 2.007, 26.041], [7.848, 1.967, 24.081], [1.964, 7.657, 17.374], [7.18, 0.568, 17.192], [6.105, 7.256, 26.034], [7.852, 0.715, 25.665], [4.354, 9.742, 24.278], [2.603, 3.375, 24.565], [2.63, 5.969, 22.106], [4.068, 9.036, 20.512], [2.634, 3.278, 22.436], [5.617, 3.503, 14.861], [6.102, 8.628, 24.562], [9.602, 8.631, 24.551], [6.035, 9.72, 20.125], [2.842, 4.669, 20.572], [1.087, 9.256, 20.024], [4.353, 5.961, 25.662], [2.596, 7.259, 26.032], [9.595, 2.011, 26.043], [7.848, 7.216, 24.072], [0.631, 6.875, 22.032], [1.371, 1.332, 18.805], [9.604, 4.822, 26.084], [4.352, 4.49, 24.271], [5.536, 0.864, 15.95], [9.603, 7.262, 26.022], [4.342, 7.374, 21.805], [4.349, 1.963, 24.081], [2.601, 8.628, 24.557], [6.512, 6.582, 17.844], [2.063, 6.443, 14.881], [6.858, 5.867, 21.924], [6.013, 8.399, 22.515], [7.887, 7.587, 21.773], [9.604, -0.433, 26.082], [6.103, 4.815, 26.085], [7.78, 9.93, 21.164], [9.752, 8.356, 22.426], [0.159, 7.611, 18.709], [2.598, -0.435, 26.085], [4.316, 6.059, 20.167], [7.852, 4.494, 24.269], [0.855, 7.216, 24.068], [6.1, 2.008, 26.036], [9.601, 3.379, 24.566], [2.132, 4.511, 18.618], [6.218, 3.043, 22.465], [2.052, 7.922, 15.658], [2.563, 0.85, 21.574], [4.3, 3.201, 20.332], [5.765, 0.862, 18.946], [8.567, -0.046, 15.968], [3.246, 2.282, 15.248], [4.6, 3.207, 17.485], [7.636, 2.364, 20.444], [0.005, 5.779, 17.725], [9.144, 0.909, 18.591], [9.445, 5.82, 21.943], [0.171, 9.587, 17.824], [9.361, 4.364, 19.656], [9.711, 9.249, 16.293], [6.321, 7.68, 20.238], [0.323, 4.33, 18.659], [9.149, 7.803, 17.067], [3.454, 8.758, 15.298], [1.065, 6.472, 20.095], [7.079, 9.35, 18.298], [4.777, 2.486, 15.887], [2.511, 9.659, 21.078], [7.234, 2.516, 17.448], [5.914, 6.164, 19.382], [1.029, 3.547, 20.494], [6.725, 4.639, 19.724], [7.751, 7.715, 18.151], [0.12, 0.332, 19.238]]}, "run_times": ["melt and quench of 2 cells with the learned potential PET-MAD, 64 runs (172 atoms): 3,551 to 6,414 s each on 4 vCPUs (AMD EPYC, Intel Xeon).", "r²SCAN relaxation, 128 runs (172 atoms): 168 to 1,793 s each on 16 vCPUs (AMD EPYC, Intel Xeon).", "HSE06 single point, 2 runs (172 atoms): 1,101 to 1,253 s each on 16 vCPUs (AMD EPYC, Intel Xeon)."]}